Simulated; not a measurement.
{"formula": "Ca(IO3)2·H2O", "space_group": "P2_1/c", "property": "spin–orbit splittings at the band edges", "method": {"name": "r²SCAN with spin–orbit coupling", "program": "dft", "known_error": "In our tests on 11 semiconductors with no atom heavier than tellurium, r²SCAN's split-off energies were typically 5% under the measured ones (in Carrier and Wei, arXiv:cond-mat/0403409), while its gaps are usually too narrow, and its spin splittings have had only one test against measurement (Sakano et al., arXiv:1205.3005)."}, "notes": ["The bands, and so the gap, were made self-consistent with spin–orbit coupling, with no atom moved.", "The crystal has an inversion, which with time reversal keeps every level twofold, so no band's spins are split.", "Coordinates of k are in the reciprocal axes of the conventional cell.", "The remaining notes are on the crystal's structure and ground state.", "The gap in r²SCAN is typically 20 to 30% too narrow, by our tests."], "structure": {"cell": {"a": 8.448, "b": 10.016, "c": 7.552, "beta": 95.05}, "sites": [["Ca", "4e", 0.2127, 0.007, 0.1657], ["H", "4e", 0.2167, 0.0816, 0.785], ["H", "4e", 0.3731, -0.0013, 0.8305], ["I", "4e", 0.0279, 0.6892, 0.0441], ["I", "4e", 0.4874, 0.685, 0.0527], ["O", "4e", 0.0056, 0.6003, 0.8323], ["O", "4e", 0.0206, 0.6407, 0.4592], ["O", "4e", 0.1705, 0.1707, 0.3917], ["O", "4e", 0.3033, 0.0658, 0.8762], ["O", "4e", 0.3382, 0.5624, 0.9775], ["O", "4e", 0.3516, 0.6871, 0.613], ["O", "4e", 0.4633, 0.1208, 0.2237]], "relaxed_in": "r²SCAN", "starting_structure": "a measured one from the Crystallography Open Database"}, "values": {"r²SCAN_gap_without_the_coupling_eV": 4.15, "r²SCAN_gap_with_the_coupling_eV": 4.1, "valence_top_at": "near k = (0.01, 0, 0.2)", "conduction_bottom_at": "near k = (0.25, 0, −0.08)", "valence_spin_splitting_meV": 0, "valence_spin_splitting_coefficient_α_eV_Å": 0, "conduction_spin_splitting_meV": 0, "conduction_spin_splitting_coefficient_α_eV_Å": 0}, "ground_state": {"method": "r²SCAN", "program": "dft", "energy_above_hull_meV_per_atom": 3, "magnetic_order": "none"}, "notes_on_the_results": {"notes": ["Without the coupling, neither edge is a threefold level that lies clear of the other bands, so no split-off energy is given."]}, "run_times": {"this_property": ["r²SCAN+SOC single point with band energies (48 atoms, 16 k-points, with a search for the band edges over many further k-points): 36 s on 16 vCPUs (AMD EPYC)."]}}